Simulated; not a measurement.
{"formula": "PbBi2Te2S2", "space_group": "R-3m", "property": "band gap", "method": {"name": "HSE06, without phonons or spin–orbit coupling, but for the values that name the coupling", "program": "dft", "known_error": "In our tests on 56 compounds of Tl, Pb or Bi, HSE06 without spin–orbit coupling missed the measured gap by 0.5 eV on average, and was usually too wide."}, "notes": ["The change that spin–orbit coupling makes to the gap is from HSE06 made self-consistent with it.", "In our tests on 16 gaps under 4 eV, HSE06 with the coupling was 0.2 eV narrower than measured on average, and it can be 1 eV narrower in an ionic crystal.", "Coordinates of k are in the reciprocal axes of the conventional cell.", "The remaining notes are on the crystal's structure and ground state.", "The ground state's two gaps alone don't show whether spin–orbit coupling has inverted the bands."], "caution": "Some of these results are doubtful; see the notes after them.", "structure": {"cell": {"a": 4.242, "c": 40.772}, "sites": [["Pb", "3a", 0, 0, 0], ["Bi", "6c", 0, 0, 0.4177], ["Te", "6c", 0, 0, 0.1279], ["S", "6c", 0, 0, 0.2919]], "relaxed_in": "r²SCAN+rVV10", "starting_structure": "a calculated one from the Open Quantum Materials Database"}, "values": {"band_gap_eV": 0.82, "gap_type": "direct", "valence_top_at": "zone-boundary point k = (0, 0, 1.5)", "conduction_bottom_at": "zone-boundary point k = (0, 0, 1.5)", "least_direct_gap_eV": 0.82, "band_gap_with_spin_orbit_eV": 0.0}, "ground_state": {"method": "r²SCAN+rVV10", "program": "dft", "energy_above_hull_meV_per_atom": 0, "band_gap_eV": 0.63, "band_gap_with_spin_orbit_eV": 0.09, "magnetic_order": "none"}, "notes_on_the_results": {"notes": ["With the coupling, any gap is under 0.05 eV."]}, "run_times": {"this_property": ["HSE06 single point with band energies (7 atoms, 100 k-points, bands at 4 k-points): 38 s on 16 vCPUs (Intel Xeon).", "HSE06+SOC single point with band energies (7 atoms, 100 k-points, bands at 1 k-point): 57 s on 32 vCPUs (AMD EPYC).", "Together these used 41 vCPU-minutes."]}}